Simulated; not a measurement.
{"formula": "Hf3ZrCo2", "space_group": "Pmc2_1", "property": "magnetic ground state among collinear orders", "method": {"name": "r²SCAN", "program": "dft", "known_error": "On metals of V to Ni other than oxides and halides in our tests, it told rightly whether a magnet has a net moment or is an antiferromagnet in 82 of 96, made strong magnets' net moments 14% too large on average, and gave moments to 13 of 22 that have no magnetic order. Its competing phases and elements may have used any of our builds. Put on one zero, their energies agreed within 0.13 meV per atom in nine of ten, but about one magnetic run in fifty ended in another state."}, "notes": ["The values leave out spin–orbit coupling.", "r²SCAN puts the magnetic metals Cr, Fe and Co too low in energy beside many of their compounds, so one that has been made can seem unstable, most of all where that element is among its competing phases."], "values": {"magnetic_order": "none", "kind_of_order_is_decided_in_this_method": true, "net_moment_μB_per_formula_unit": 0.0}, "structure": {"cell": {"a": 4.387, "b": 7.799, "c": 6.338}, "sites": [["Hf", "2a", 0, 0.077, 0], ["Hf", "2a", 0, 0.335, 0.366], ["Hf", "2b", 0.5, 0.1629, 0.66], ["Zr", "2b", 0.5, 0.4191, 0.0251], ["Co", "2a", 0, 0.3328, 0.7658], ["Co", "2b", 0.5, 0.1633, 0.2591]], "relaxed_in": "r²SCAN", "starting_structure": "a calculated one from the Alexandria database"}, "ground_state": {"method": "r²SCAN", "program": "dft", "energy_above_hull_meV_per_atom": 68}, "notes_on_the_results": {"notes": ["No lower state came from starting with parallel or opposed spins."]}}